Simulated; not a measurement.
{"formula": "BaSrCu2O4", "space_group": "P4/mmm", "property": "band gap and magnetic moments under pressure", "method": {"name": "r²SCAN, from cells of slightly less and more volume with the shape and atoms relaxed, at 0 K", "program": "dft", "known_error": "In our tests of r²SCAN on nine mostly stiff crystals without moments, the gap's dE/d ln V was on average 1.0 eV from the measured one and its dE/dP 7 meV per GPa, though a soft crystal's error per GPa can be many times that, and those tests say nothing of a magnet's slopes."}, "notes": ["The remaining notes are on the crystal's structure and ground state.", "r²SCAN can choose the wrong magnetic order, or give one to a crystal that really has none."], "caution": "Some of these results are doubtful; see the notes after them.", "values": {"gap_slope_with_pressure_meV_per_GPa": 1.4, "gap_slope_with_log_volume_eV": -0.16, "least_direct_gap_slope_with_log_volume_eV": -0.96, "log_moment_slope_with_log_volume": 0.16, "hydrostatic_bulk_modulus_GPa": 115}, "structure": {"cell": {"a": 3.938, "c": 7.266}, "sites": [["Ba", "1a", 0, 0, 0], ["Sr", "1b", 0, 0, 0.5], ["Cu", "2h", 0.5, 0.5, 0.2695], ["O", "4i", 0, 0.5, 0.2662]], "relaxed_in": "r²SCAN", "starting_structure": "a calculated one from the Materials Project"}, "ground_state": {"method": "r²SCAN", "program": "dft", "energy_above_hull_meV_per_atom": 36, "band_gap_eV": 0.05, "magnetic_order": "antiferromagnetic"}, "notes_on_the_results": {"notes": ["With 1% less and more volume (steps of 0.01 in ln V), and the shape and atoms relaxed, in the same magnetic order, the pressure changes by +1.18 and −1.13 GPa, which is a bulk modulus of 115 GPa. Each 1% of volume changes a by 0.26% and c by 0.48%.", "The r²SCAN gap changes by +1 meV when squeezed and by −2 meV when stretched, so dE/d ln V is −0.16 eV and dE/dP is 1.4 meV per GPa.", "The least direct gap changes by +10 meV when squeezed and by −10 meV when stretched, so its dE/d ln V is −0.96 eV and its dE/dP is 8.3 meV per GPa.", "The integral of the spin density's size, which is 0.16 μB per atom, changes by −0.17% when squeezed and by +0.15% when stretched, so d ln m/d ln V is 0.16.", "A slope of under 1 eV in the volume is within the method's error, so even its sign is unsure.", "The remaining notes are on the crystal's structure and ground state.", "Without a U, the gap in r²SCAN of a compound with moments on an open d shell can be several times too narrow."]}, "run_times": {"this_property": ["r²SCAN relaxation in a fixed cell, 5 runs (16 atoms, 392 k-points, spin-polarised): from 22 s (1 step) to 34 s (3 steps) on 16 vCPUs (Intel Xeon), summing to 2.4 min.", "r²SCAN single point with band energies, 3 runs (16 atoms, 392 k-points, bands at 80 k-points, spin-polarised): 24 to 33 s each on 16 vCPUs (Intel Xeon), summing to 87 s.", "Together these used 61 vCPU-minutes."]}}